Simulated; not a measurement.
{"formula": "Cu2MnSiSe4", "space_group": "Pmn2_1", "property": "lattice thermal conductivity", "of": {"temperature_K": 600}, "method": {"name": "the phonons' Boltzmann equation with three-phonon, four-phonon and isotope scattering but none by spins, and wave-like tunnelling between branches, on forces from r²SCAN", "program": "The DFT code, phono3py 4.13 and FourPhonon 1.3, with our own scripts for the force constants", "known_error": "In our tests near 300 K, some in PBEsol, crystals that were too anharmonic for this method or had imaginary modes came out at 0.3 to 4 times the measured value."}, "notes": ["The crystal is taken as perfectly ordered, and any mixing of its elements on one kind of site, as in a solid solution, would usually lower the conductivity, and greatly if their masses differ widely.", "An element's sites are numbered in the order in which the structure lists them.", "Wavevectors q are in the reciprocal axes of the conventional cell.", "The remaining notes are on the crystal's structure and ground state.", "r²SCAN can choose the wrong magnetic order, or give one to a crystal that really has none."], "caution": "Some of these results are doubtful; see the notes after them.", "values": {"conductivity_W_per_m_K": null}, "structure": {"cell": {"a": 7.906, "b": 6.755, "c": 6.498}, "sites": [["Cu", "4b", 0.2521, 0.1765, 0], ["Mn", "2a", 0, 0.6544, 0.0099], ["Si", "2a", 0, 0.3257, 0.5094], ["Se", "2a", 0, 0.3085, 0.1552], ["Se", "2a", 0, 0.6488, 0.6181], ["Se", "4b", 0.2343, 0.161, 0.6314]], "relaxed_in": "r²SCAN", "starting_structure": "a calculated one from the Materials Project"}, "ground_state": {"method": "r²SCAN", "program": "dft", "energy_above_hull_meV_per_atom": 3, "magnetic_order": "antiferromagnetic"}, "notes_on_the_results": {"notes": ["The conductivity isn't settled, since in displacements as large as thermal motion's at 600 K the cubic forces are 30.1% of the harmonic ones, and we trust force constants of the lattice at rest only up to 30%. Its phonons' widths are on average 6.1% of their frequencies. The fitted force constants give no imaginary phonon.", "The solution itself came to 1.54 W/(m K), as a mean over directions. That and the figures below may be far off, and count as no values. In our tests, crystals that were too anharmonic mostly came out at 0.4 to 0.9 times their measured conductivities, but CuI at 4 times. The force constants were fitted to the forces in 46 randomly displaced supercells, with Born charges found by perturbation theory with PBEsol+U, on the crystal as relaxed in that, with a U of 3.9 eV on Mn.", "By direction, the solution came to 1.59 W/(m K) along a, 1.34 along b and 1.70 along c.", "The forces are those of the antiferromagnetic state that was calculated, at 0 K. Its spins then have less symmetry than the crystal, so the fit averages the force constants over their domains, and misses the harmonic forces by 0.5%. Heat that the spins carry is left out, and so is their scattering of phonons. That scattering would lower the lattice's part, above all where the spins are disordered. In our test at 300 K, MnF₂, MnO and MnTe, and NiO and Fe₂O₃ with a U, came out at 0.7 to 1.4 times their measured conductivities, but Cr₂O₃ at 3.4 times.", "The heat capacity is 1.87 MJ/(m³ K). In displacements as large as classical thermal motion's, the cubic forces are 30% of the harmonic ones. The strongest bonds set that figure, which says little of a loosely held atom. Over all the modes, most of which carry little heat, the phonons' widths are on average 6.1% of their frequencies, and would be 3.8% without four-phonon scattering. Four-phonon collisions make 23% of the scattering of those that carry the heat.", "Half of the heat is carried by phonons below 29 cm⁻¹, and nine tenths below 66, in a spectrum that reaches 424 and whose widest gap runs from 233 to 384. Half is carried by free paths of over 52 nm, in modes that hold 0.30% of the heat capacity. Half is carried by phonons that are faster than 2.0 km/s, and half by those that live longer than 18 ps. These medians follow whichever modes still carry the heat, so more scattering can raise them.", "By frequency, in steps of 20 cm⁻¹ from zero, the shares of the heat are 21, 54, 13, 5, 2 and 2%, with 3% above 120. By branch, counted from the lowest at each wavevector, the first 6 carry 30, 32, 23, 1, 1 and 0%, and the other 42 together 12%.", "These are the 8 modes with the largest shares of the heat on this mesh of 441 wavevectors, each with its number of equivalent wavevectors, its frequency, speed and lifetime, and their joint share: branch 3 at q = (0, 0, 1/9), ×2, 28 cm⁻¹, 4.8 km/s, 29 ps, 4.3%; branch 3 at q = (1/7, 0, 0), ×2, 27 cm⁻¹, 4.3 km/s, 32 ps, 4.2%; branch 2 at q = (1/7, 0, 1/9), ×4, 21 cm⁻¹, 2.4 km/s, 53 ps, 3.7%; branch 3 at q = (0, 1/7, 1/9), ×4, 39 cm⁻¹, 4.1 km/s, 14 ps, 3.3%; branch 3 at q = (1/7, 0, 1/9), ×4, 36 cm⁻¹, 4.1 km/s, 15 ps, 3.0%; branch 1 at q = (1/7, 0, 0), ×2, 12 cm⁻¹, 2.0 km/s, 97 ps, 2.8%; branch 3 at q = (0, 1/7, 0), ×2, 31 cm⁻¹, 4.2 km/s, 18 ps, 2.8%; branch 1 at q = (1/7, 1/7, 1/9), ×8, 23 cm⁻¹, 2.0 km/s, 29 ps, 2.7%. The modes nearest Γ also stand for the longer waves that the mesh misses, so their shares, and those of the lowest frequencies, depend on the mesh. The four-phonon rates are sampled at random, so the lifetime and share of a mode that is scattered mostly that way can be far off.", "It would be 27% higher without four-phonon scattering, the same with one isotope of each element, and the same by relaxation times, which treat every collision as resisting the flow. Tunnelling between modes gives 12% of it, or 0.18 W/(m K), which is left out of the shares of the heat above. Our own correction for the longest sound waves, which phono3py's mesh samples poorly, gives 17% of the conductivity. In grains of 100 nm, whose walls scatter every phonon, it is 1.04 W/(m K), or 68% as much. Of the heat in those grains, tunnelling aside, half is carried below 36 cm⁻¹ and nine tenths below 86, and the lowest three branches carry 77%. With the bulk crystal's tunnelling, the conductivity within such a grain is 1.09 W/(m K) along a, 0.92 along b and 1.11 along c. Tunnelling isn't calculated again for the mean values without four-phonon scattering, with one isotope of each element and in grains, but is held at 0.18 W/(m K).", "By the fitted force constants, the lowest optical mode at Γ is 46 cm⁻¹, moving the atoms mostly along a, with 54% of its kinetic energy on Cu and 46% on Se (23% on Se2 and 19% on Se1); and the lowest mode of the waves that double the cell, at q = (1/2, 0, 0), is 41 cm⁻¹, moving the atoms mostly along c, with 54% of its kinetic energy on Se (30% on Se3 and 13% on Se2) and 33% on Cu.", "At 600 K its phonons are strongly damped. Heat then also shifts their frequencies, which is left out, and can change the value by a third or more.", "A separate calculation of its harmonic spectrum, by frozen waves, found no imaginary mode at its own wavevectors.", "The remaining notes are on the crystal's structure and ground state.", "Without a U, the gap in r²SCAN of a compound with moments on an open d shell can be several times too narrow."]}, "run_times": {"this_property": ["Drawing of randomly displaced supercells: 2 s on 4 vCPUs (Intel Xeon).", "r²SCAN single point, 50 runs (spin-polarised): from 66 s (160 atoms, 2 k-points) to 6.2 min (160 atoms, 2×2×2 k-mesh) on 16 vCPUs (AMD EPYC), summing to 1.8 h.", "PBEsol+U single point (32 atoms, 16 k-points, spin-polarised): 48 s on 4 vCPUs (AMD EPYC).", "PBEsol+U single point, 2 runs (32 atoms, spin-polarised): 45 s (54 k-points) and 57 s (64 k-points) on 16 vCPUs (AMD EPYC).", "PBEsol+U relaxation (32 atoms, 32 k-points, spin-polarised, 6 steps): 55 s on 16 vCPUs (AMD EPYC).", "PBEsol+U single point with band energies, 2 runs (32 atoms, 54 k-points, spin-polarised): 39 s (bands at 6 k-points) and 4.5 min (bands at 91 k-points) on 16 vCPUs (AMD EPYC).", "PBEsol+U DFPT permittivity and Born charges with their ground state (32 atoms, 32 k-points, spin-polarised): 57 min on 32 vCPUs (Intel Xeon).", "phono3py and FourPhonon, phonon Boltzmann transport with three-phonon scattering and randomly sampled four-phonon processes, after a fit of force constants to given forces (16 atoms, 441 three-phonon q-points): 3.2 min on 16 vCPUs (AMD EPYC).", "Together these used 63 vCPU-hours."]}}